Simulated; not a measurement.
{"formula": "Mn2Fe", "space_group": "I4/mmm", "property": "electric field gradients and quadrupole couplings", "method": {"name": "r²SCAN", "program": "dft", "known_error": "In our tests on 74 crystals, none a known magnet or with a U, 83 quadrupole couplings lay typically 10% from the measured ones, but small ones can be far off, and in four salts with nearly degenerate d orbitals Fe's Mössbauer splittings were mostly 1.6 to 3 times too large."}, "notes": ["The gradients are for atoms at rest. Vzz is the tensor's principal value of largest size. A coupling is the size of eQVzz/h, for the isotope's tabulated quadrupole moment Q (Stone, IAEA, INDC(NDS)-0833, 2021).", "The gradients are those of the magnetic state, whose order, uneven filling of the orbitals or slight distortion can give a site a gradient or an asymmetry that the structure's symmetry forbids. Where it makes a site's atoms differ, the largest is given. An NQR line leaves out the hyperfine field of that order, which would split it.", "The remaining notes are on the crystal's structure and ground state.", "r²SCAN puts the magnetic metals Cr, Fe and Co too low in energy beside many of their compounds, so one that has been made can seem unstable, most of all where that element is among its competing phases.", "r²SCAN can give a metal moments that are too large, or that the real one lacks, and can choose the wrong order.", "r²SCAN's large moments on Mn made several metals' volumes over 5% too large in our tests."], "caution": "Some of these results are doubtful; see the notes after them.", "structure": {"cell": {"a": 2.666, "c": 11.543}, "sites": [["Mn", "4e", 0, 0, 0.3366], ["Fe", "2a", 0, 0, 0]], "relaxed_in": "r²SCAN", "starting_structure": "a calculated one from the Alexandria database"}, "values": {"sites": {"Mn": {"Vzz_1e21_V_per_m2": -1.33, "asymmetry": 0.0, "Vzz_axis": "along c", "isotope": "55Mn", "quadrupole_coupling_size_MHz": 10.6, "highest_NQR_line_MHz": 3.19}, "Fe": {"Vzz_1e21_V_per_m2": -2.23, "asymmetry": 0.0}}}, "ground_state": {"method": "r²SCAN", "program": "dft", "energy_above_hull_meV_per_atom": 84, "magnetic_order": "antiferromagnetic"}, "notes_on_the_results": {"notes": ["By Löwdin's projections, Mn's d orbitals hold 5.70 electrons, and dxy + dx²−y² − (dxz + dyz)/2 − dz² is −0.02, with z along the axis of Vzz. These counts move charge from anions to cations, so they compare only between sites with like neighbours, and to about 0.03 electron. A positive imbalance makes Vzz more positive, but uneven p orbitals, which aren't counted, often outweigh it.", "At Fe, a coarser mesh of k-points may change the gradient by up to a quarter, or by 0.04 × 10²¹ V/m² where it is small.", "The remaining notes are on the crystal's structure and ground state.", "Another structure of this formula, one from Alexandria in space group I4/mmm too but with its atoms arranged differently, lies 33 meV per atom below the crystal."]}, "run_times": {"this_property": ["r²SCAN single point with electric field gradients, 2 runs (6 atoms, spin-polarised): 24 s (2,312 k-points) and 36 s (4,840 k-points) on 16 vCPUs (Intel Xeon).", "r²SCAN single point (6 atoms, 1,014 k-points, spin-polarised): 63 s on 4 vCPUs (Intel Xeon).", "Together these used 20 vCPU-minutes."]}}